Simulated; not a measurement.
{"formula": "Mn2TiO6", "space_group": "C2/m", "property": "relaxed structure and formation energy", "method": {"name": "r²SCAN+U+rVV10 (U = 1.7 eV on Mn and 1.4 eV on Ti)", "program": "dft", "known_error": "On oxides and halides with a U in our tests, it missed measured formation enthalpies by 0.03 eV per atom and volumes by 2% on average. Its competing phases and elements may have used any of our builds. Put on one zero, their energies agreed within 0.13 meV per atom in nine of ten, but about one magnetic run in fifty ended in another state."}, "notes": ["A learned potential took the relaxation's first steps, and DFT finished it. No distortion of lower symmetry was looked for, except any that an order of spins or orbitals brings, so the crystal may be unstable against one.", "The hull is built from a list of measured and predicted phases of these elements, in the same method. Most of those were relaxed by a learned potential and then loosely by DFT, which in a few left the potential's cell as it was.", "The energies of the metals with a U, and of O₂, F₂ and Cl₂, each have a shift that is fitted to measured formation enthalpies.", "A label such as O1 counts that element's sites, in the structure's order.", "The formation energy is relative to Mn's fitted energy, Ti's fitted energy and O₂'s fitted energy.", "Its gap is called direct or indirect in the zone of the magnetic cell, which is twice as large as the crystal's primitive cell and folds its bands.", "In our tests on oxides, the gap in r²SCAN with a U missed measured ones by 0.5 eV on average, and was about as often too wide as too narrow.", "r²SCAN+U+rVV10 can choose the wrong magnetic order, or give one to a crystal that really has none."], "values": {"formation_energy_eV_per_atom": -2.208, "energy_above_hull_meV_per_atom": 128, "band_gap_eV": 2.27, "gap_is_direct": false, "least_direct_gap_eV": 2.63, "density_g_per_cm3": 4.36, "volume_Å3_per_atom": 10.74, "magnetic_order": "antiferromagnetic", "kind_of_order_is_decided_in_this_method": true, "net_moment_μB_per_formula_unit": 0.0, "dimensions_of_bonding": 2, "is_polar": false, "nearest_neighbours_Å": {"Mn–O": 1.9, "Ti–O": 1.95}, "neighbours": {"Mn": "6 O (1 at 1.90, 3 at 1.91 and 2 at 1.92 Å) [MnO₆ octahedron, angles 81 to 99°]", "Ti": "6 O (4 at 1.95 and 2 at 1.98 Å) [TiO₆ octahedron, angles 81 to 99°]", "O1": "2 Mn at 1.91 Å and 1 Ti at 1.98 Å", "O2": "3 Mn (1 at 1.90 and 2 at 1.92 Å)", "O3": "1 Mn at 1.91 Å and 2 Ti at 1.95 Å"}, "shortest_distances_of_other_pairs_Å": {"Mn–Mn": 2.87, "Ti–Ti": 2.91, "Mn–Ti": 2.92}, "lowest_mixture_of_other_formulas": [{"formula": "MnO2", "space_group": "P4_2/mnm", "share_of_atoms": 0.667, "formation_energy_eV_per_atom": -1.849, "structure_is_from": "the Materials Project"}, {"formula": "TiO2", "space_group": "Pbcn", "share_of_atoms": 0.333, "formation_energy_eV_per_atom": -3.308, "structure_is_from": "the Materials Project"}], "energy_above_that_mixture_meV_per_atom": 128}, "structure": {"cell": {"a": 12.146, "b": 2.91, "c": 5.54, "beta": 99.06}, "sites": [["Mn", "4i", 0.3321, 0, 0.6638], ["Ti", "2a", 0, 0, 0], ["O", "4i", 0.1629, 0, 0.1111], ["O", "4i", 0.1751, 0, 0.5639], ["O", "4i", 0.4897, 0, 0.7636]], "relaxed_in": "r²SCAN+U+rVV10 (U = 1.7 eV on Mn and 1.4 eV on Ti)", "before_relaxation": {"source": "a calculated one from the Alexandria database", "space_group": "C2/m", "cell": {"a": 13.122, "b": 2.956, "c": 6.048, "beta": 105.21}, "sites": [["Mn", "4i", 0.3327, 0, 0.665], ["Ti", "2a", 0, 0, 0], ["O", "4i", 0.1566, 0, 0.1207], ["O", "4i", 0.18, 0, 0.5514], ["O", "4i", 0.4859, 0, 0.7781]]}}, "notes_on_the_results": {"notes": ["Through its 6 O, Mn shares edges with 4 Mn and 2 Ti. Through its 6 O, Ti shares edges with 4 Mn and 2 Ti.", "The strongest bonds, judged by their lengths, form layers, and the shortest contact between those is O–O at 2.97 Å.", "Another structure of this formula, one from OQMD in space group P-31m, lies 103 meV per atom below the crystal. That structure has a formation energy of −2.311 eV per atom and 9.5 Å³ per atom, and is listed with 9 atoms in its primitive cell. On its own mesh of k-points, that structure's gap is 1.9 eV in r²SCAN+U+rVV10 (a full calculation may find another magnetic order, and a gap that differs by about 1 eV).", "The TiO₂ in the mixture lies 5 meV per atom below its usual form, which is in space group P4_2/mnm (COD 9001681).", "Occupations of the d shells' natural orbitals, out of 1 for each spin, with U = 1.7 eV on Mn and 1.4 eV on Ti: Mn, majority 0.99 × 3, 0.51 × 2 and minority 0.32 × 2, 0.12, 0.11, 0.10; Ti, 0.31, 0.30, 0.17, 0.15, 0.14 in both spins."]}, "run_times": {"relaxation_and_ground_state": ["The learned potential PET-OMat, first guess at the structure, which DFT may not use (9 atoms): 7 s on 4 vCPUs (Intel Xeon).", "r²SCAN+U+rVV10 single point, 13 runs: from 5 s (9 atoms, 80 k-points, light settings) to 10 s (9 atoms, 160 k-points, spin-polarised, light settings) on 4 vCPUs (AMD EPYC), summing to 97 s.", "r²SCAN+U+rVV10 single point, 8 runs (spin-polarised, light settings): from 6 s (18 atoms, 40 k-points) to 12 s (18 atoms, 96 k-points) on 16 vCPUs, summing to 72 s.", "r²SCAN+U+rVV10 relaxation, 5 runs (spin-polarised): from 7 s (9 atoms, 96 k-points, 2 steps) to 31 s (18 atoms, 240 k-points, 4 steps) on 16 vCPUs (AMD EPYC), summing to 73 s.", "r²SCAN+U+rVV10 single point with band energies, 3 runs (18 atoms, 240 k-points, spin-polarised): from 27 s (bands at 51 k-points) to 31 s (bands at 78 k-points) on 16 vCPUs (AMD EPYC), summing to 87 s.", "Together these used 69 vCPU-minutes."]}}